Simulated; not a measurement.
{"formula": "Na2In2SiS6", "space_group": "Cc", "property": "Bader charges", "method": {"name": "r²SCAN, with Bader's analysis of the density", "program": "our DFT code", "known_error": "In our tests on over 100 crystals, our DFT code's and VASP's mean charges of an element differed by 0.01 e in the median, and by about 0.3 e at most, in perchlorates, where our DFT code's match a calculation with all the electrons."}, "notes": ["Sites are numbered by element in the order of the structure's list, and are given only where an element's atoms differ by 0.05 e or more.", "A Bader charge is not an oxidation state: in a salt it's usually smaller, and in an alloy it also counts how the atoms share the space.", "Our own script averages the atoms' charges, and gives any maximum of the density on a bond between two like atoms of a non-metal or metalloid to those atoms.", "The remaining notes are on the crystal's structure and ground state.", "The gap in r²SCAN is typically 20 to 30% too narrow, by our tests."], "structure": {"cell": {"a": 12.023, "b": 7.901, "c": 12.318, "beta": 108.26}, "sites": [["Na", "4a", 0, 0.0718, 0], ["Na", "4a", 0.2199, 0.2915, 0.6811], ["In", "4a", 0.0433, 0.4116, 0.3175], ["In", "4a", 0.3606, 0.0524, 0.0157], ["Si", "4a", 0.2978, 0.2176, 0.2592], ["S", "4a", 0.0235, 0.279, 0.4901], ["S", "4a", 0.2235, 0.0071, 0.3188], ["S", "4a", 0.2243, 0.2354, 0.079], ["S", "4a", 0.256, 0.4432, 0.3359], ["S", "4a", 0.421, 0.2045, 0.6333], ["S", "4a", 0.4841, 0.2181, 0.3083]], "relaxed_in": "r²SCAN", "starting_structure": "a measured one from the Crystallography Open Database"}, "values": {"mean_charges_e": {"Na": 0.87, "In": 1.36, "Si": 2.7, "S": -1.2}, "charges_of_unlike_sites_e": {"S1": -1.06, "S2": -1.27, "S3": -1.25, "S4": -1.27, "S5": -1.05, "S6": -1.27}, "mean_basin_volumes_Å3": {"Na": 10.4, "In": 18.3, "Si": 5.6, "S": 35.4}}, "ground_state": {"method": "r²SCAN", "program": "our DFT code", "energy_above_hull_meV_per_atom": 0, "magnetic_order": "none"}, "run_times": {"this_property": ["Our DFT code, r²SCAN single point with Bader charges (22 atoms, 72 k-points): 26 s on 16 vCPUs (AMD EPYC)."]}}